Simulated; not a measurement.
{"formula": "CaBi2O4", "space_group": "C2/c", "property": "point defect", "of": {"defect": "Li on Ca's site", "site": ["Ca", "8f", 0.2066, 0.2129, 0.3365]}, "method": {"name": "r²SCAN supercell at one k-point, searched from several starting structures in PBEsol, corrected for its size, and set against HSE06's band edges", "program": "VASP 6.6.1, with our DFT code for the band edges and the permittivity, and pydefect 0.10.1 for the correction", "known_error": "Twenty-four acceptors' levels were 0.26 eV from measured ones on average, and mostly too deep; formation energies were 0.5 eV off for Schottky and Frenkel pairs, nearly all in halides, and a like calculation of neutral oxygen vacancies was 0.8 eV off."}, "notes": ["The band edges are HSE06's, by our DFT code, 3.7 eV apart. Aligned by the mean electrostatic potential, HSE06's valence-band top lies 0.49 eV below r²SCAN's, and its conduction-band bottom 0.18 eV above r²SCAN's, whose gap is 2.99 eV with the supercell's settings. These values leave out spin–orbit coupling, which narrows the ground state's gap by 0.12 eV. Unless it is said below, a deep level stays put while those edges move, so its depth changes by that edge's shift.", "This Li has no valence electron left to give once the defect's charge is −1, so at +1 the further holes are on the host's atoms, some of which may have formed a new bond. Only the nearest neighbours are listed, so longer bonds may be left out.", "The remaining notes are on the crystal's structure and ground state.", "With spin–orbit coupling a gap in r²SCAN is usually too narrow, so it needn't be nearer the real one than the gap without."], "caution": "Some of these results are doubtful; see the notes after them.", "values": {"stable_charges": null, "transition_levels": null, "formation_energy_with_fermi_level_at_valence_band_top_eV": null, "formation_energy_with_fermi_level_in_mid_gap_eV": null}, "structure": {"cell": {"a": 16.814, "b": 11.64, "c": 12.342, "beta": 125.02}, "sites": [["Ca", "8f", 0.0469, 0.1007, 0.4188], ["Ca", "8f", 0.2066, 0.2129, 0.3365], ["Bi", "8f", 0.0624, 0.4065, 0.4395], ["Bi", "8f", 0.0844, 0.26, 0.9888], ["Bi", "8f", 0.1472, 0.0976, 0.7683], ["Bi", "8f", 0.1911, 0.4618, 0.7844], ["O", "8f", 0.004, 0.1069, 0.9242], ["O", "8f", 0.0597, 0.3657, 0.6054], ["O", "8f", 0.0644, 0.2834, 0.1392], ["O", "8f", 0.1019, 0.062, 0.2844], ["O", "8f", 0.1452, 0.2722, 0.4532], ["O", "8f", 0.1873, 0.0826, 0.6356], ["O", "8f", 0.2002, 0.4899, 0.6216], ["O", "8f", 0.2239, 0.1844, 0.1595]], "relaxed_in": "r²SCAN", "starting_structure": "a calculated one from the Materials Project"}, "ground_state": {"method": "r²SCAN", "program": "our DFT code", "energy_above_hull_meV_per_atom": 0, "magnetic_order": "none"}, "notes_on_the_results": {"notes": ["Charges from +3 to −1 were calculated, in a supercell of 56 atoms whose images lie 10.2 Å apart. There, at one mean-value k-point, away from Γ, VASP relaxed 14 defect structures with PBEsol, and then, with r²SCAN, the best at each charge that the defect held. A relaxation stops, often at its first step in the second functional, once it is predicted to gain under 4 meV more in the first or 8 meV in the second, and that gain is counted. One that runs out of steps may have up to 50 meV left. The size correction (after Kumagai and Oba) uses a static permittivity of 8 to 23 by axis. Of two sites it is on the one that is lowest at a charge of −1, by 0.19 eV in PBEsol. Its other charges were started only there, and on another site its levels may differ.", "The defect's levels aren't settled, since at a charge of +3 the whole cell rearranged. Started from the same rearrangement, the perfect supercell gains nothing that matters in PBEsol, so the rearrangement is the defect's own, and reaches too far for this cell.", "The study goes on without counting those runs of the defect, so none of the numbers below is settled. As the Fermi level rises through the gap, the defect's charge goes from +2 to +1, then 0, then −1. (+2/+1) lies 0.63 eV above the valence-band top and 3.03 eV below the conduction-band bottom. (+1/0) isn't settled: it comes out 0.82 eV above the valence-band top and 2.85 eV below the conduction-band bottom, but would move towards the trapped hole's level by as much as that one is too deep. The crossing (+1/−1) doesn't depend on that, and lies 0.90 eV above the valence-band top. (0/−1) lies 0.97 eV above the valence-band top and 2.70 eV below the conduction-band bottom: its hole traps itself on and around one O (one with 1 Bi, 2 Ca and 1 Li neighbours). That comes from the closed shell's own orbital, counted from the band edge, which avoids the self-interaction that spreads such a carrier. This level moves with that edge, so HSE06's shift is no part of its depth. But one of the defect's orbitals is on the border between those that move with their band edge and those that don't, which leaves its deepest level and its level (+2/+1) unsettled. A missing state could only deepen the acceptor level.", "At a charge of −1, it has 5 O at 2.02 to 2.39 Å, where Ca had 6 O at 2.30 to 2.71 Å (of which 1 O is now 3.23 Å away), and lies 0.4 Å off the site. At a charge of +1, it has 5 O at 2.01 to 2.46 Å, where Ca had 6 O at 2.30 to 2.71 Å (of which 1 O is now 3.18 Å away), and lies 0.3 Å off the site, and one O atom has moved 1.0 Å off its site. At a charge of +2, with one unpaired electron and 90% of the atoms' spin on two O, it has 6 O at 1.96 to 2.84 Å, where Ca had 6 O at 2.30 to 2.71 Å, and lies 0.3 Å off the site, and one O atom has moved 1.4 Å off its site. At a charge of 0 the defect has the trapped hole. 40% of its orbital is on one O, with 22% on one Bi and 17% in all on two more O, up to 4.6 Å away. The first O's bond to Bi, of 2.04 Å, lengthens by 0.03 Å, its 2 bonds to Ca, of 2.29 to 2.50 Å, lengthen by between 0.00 and 0.07 Å, and its bond to Li, of 2.39 Å, lengthens by 0.40 Å. The O moves 0.21 Å relative to those neighbours. Farther out, one O at 5.21 Å moves most, by 0.48 Å inwards.", "Formation energy, not settled: 0.86 eV with the Fermi level in mid-gap (0.27 eV at the valence-band top and −0.97 eV at the conduction-band bottom), under the conditions of growth that favour the defect most, with chemical potentials, counted from the elements at 0 K, of −2.63 eV for Li and −5.61 eV for Ca, in equilibrium with O₂ gas at 1000 K and 1 bar, solid Bi₂O₃ from the Materials Project and solid LiBiO₂ from the Materials Project. Where the energy is below zero, the defect would form until it had moved the Fermi level.", "At a charge of 0 the defect can capture an electron from the conduction-band bottom, which frees 2.70 eV. Its luminescence isn't settled, since its levels aren't, so these numbers are only for information. The atoms then move, by 4.7 amu^½ Å in mass-weighted distance, and give 0.82 eV to phonons, so the emission peaks at 1.88 eV. Of that relaxation, 0.26 eV is the correction for the cell's size, mostly for the ions' polarisation beyond it. The motion and its forces are only those within the cell. By the forces that set off that motion, the phonons' mean energy is 42 meV, and so the Huang–Rhys factor is 19. That makes the band 0.44 eV wide at half its height in the cold, and 0.53 eV at 300 K. The two states' parabolas cross 1.1 eV up, which is the classical barrier to capture without light. Any error in HSE06's gap passes into these energies.", "At a charge of +3 at least one starting structure didn't settle, or rearranged the whole cell, and is left out.", "These further numbers aren't settled. Another state at a charge of +3 isn't counted, since the whole cell rearranged. If it is counted, then by r²SCAN's own states, at +3, +2, +1, 0 and −1, without the trapped one, (+3/+1) lies 0.76 eV above the valence-band top.", "The remaining notes are on the crystal's structure and ground state.", "Learned potentials relaxed some other structures of this formula and put them higher, and DFT didn't calculate them, so one may still be lower.", "The ground state's band edges weren't searched for again with spin–orbit coupling, so its gap with that may be too wide.", "Without spin–orbit coupling, a wide gap in r²SCAN of an oxide of Bi is typically within about 10% of the measured edge of absorption."]}, "run_times": {"this_property": ["Our DFT code, r²SCAN single point (56 atoms, 12 k-points): 10 s on 16 vCPUs (AMD EPYC).", "Our DFT code, HSE06 single point with band energies (56 atoms, 9 k-points, bands at 1 k-point): 4.9 min on 32 vCPUs (AMD EPYC).", "Our DFT code, r²SCAN single point with band energies (56 atoms, 3×3×3 k-mesh, bands at 4 k-points): 23 s on 16 vCPUs (AMD EPYC).", "Our DFT code, r²SCAN DFPT Γ-point phonons, permittivity and Born charges with their ground state (56 atoms, 12 k-points, further k-points of its own for the field's response): 6.2 min on 16 vCPUs (AMD EPYC).", "pydefect, finite-size charge corrections, 27 runs: 2 to 3 s each on 4 vCPUs, summing to 66 s.", "Its runs, timed or not, include those on the perfect crystal, and any on an element, but not those behind its hull of competing phases."]}}